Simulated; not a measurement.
{"property": "core-level binding energies and their shifts (XPS)", "surface": "bare Cu(111)", "species": "MgCp2 (bis(cyclopentadienyl)magnesium), after a reaction on the surface. It is split into C5H5Mg (bonded to the surface's Cu) and C5H5 (bonded to the surface's Cu). Within the adsorbate 5 Mg–C bonds opened.", "structure_from": "r²SCAN+rVV10 in our DFT code relaxed it, after a search with a learned potential. That search was for the whole adsorbate and met this product on the way, so other products may lie lower, and the barrier to it wasn't calculated. In that functional it lies at -1.83 eV from the clean slab and the free adsorbate.", "series": ["Core levels of the products of the adsorption of the compounds MCp2 on bare Cu(111), changing the central atom M", "Core levels of the products of the adsorption of MgCp2 on the close-packed faces of bare metals, changing the metal", "Core levels of the products of the adsorption of MgCp2 on the metals, nitrides and oxides that meet in selective deposition, changing the surface"], "slab": "The slab was cut from the bulk crystal, with 4 atomic layers. The lowest 2 are held at the bulk's places. Here its cell has 64 Cu, Mg, 10 C and 10 H in all, on 0.88 nm², which makes 1.14 of the added species per nm².", "definition": "A binding energy is the energy that takes one electron out of that atom's core shell, with the other electrons relaxed and the nuclei held, as in the main line of an X-ray photoelectron spectrum (XPS). It counts from the Fermi level. For a shift from a gas, the clean face's work function is added. A shift is this line less the other, so that a positive one is a higher binding energy. Its initial-state part is the change in the depth of the shell's Kohn–Sham level without a hole, and its final-state part is the rest, which is negative where the hole is better screened. Satellites, multiplets and vibrations are left out.", "method": "Plane-wave PAW DFT in VASP 6.6.1, in r²SCAN, RPBE and PBEsol, all on that one structure, with a cutoff of 450 eV, real-space projectors, Gaussian smearing of 0.15 eV, a shifted 4×4 mesh, and the Coulomb kernel cut off across the vacuum. The PAW files are Cu, Mg_GW, C and H. Each energy is the difference of two self-consistent total energies, with and without the hole (ΔSCF). The hole is spherical and has no spin, and the rest of the core is frozen. The runs have no spin. The electron goes to the Fermi level. Our own classical correction, for a charge and its mirror image with the calculated dipole, takes out the repulsion of the hole's periodic images. Charges are Bader's, from critic2, and count the hole's own. They're only a rough guide to a shift, since a hole makes its atom's basin swell, and the border between two atoms of one element moves easily. So a species' gain of Bader electrons overstates what the hole draws from the slab, most of all where its atom is bonded to the surface. A bond here is a distance within about 0.4 Å of the sum of two covalent radii.", "scale": "The calculation gives only differences, so each functional is made to match one measured line of each element, which no shift depends on: Mg 2p3/2 at 49.5 eV from the Fermi level in magnesium (as given by the X-Ray Data Booklet); C 1s at 290.84 eV in CH4 gas (as given by Wang and Chong, 2025); Cu 2p3/2 at 932.7 eV from the Fermi level in copper (as given by the X-Ray Data Booklet).", "known_errors": "Our lab check was on faces of metals, clean and with atoms or small molecules. r²SCAN missed 19 measured shifts of the substrate's own top atoms by 0.07 eV on average, or 20% of their mean size (RPBE by 0.06 eV and PBEsol by 0.06 eV), and by 0.1 at most, and had the right sign in 15 of the 15 of 0.2 eV or more. It missed 34 binding energies by 0.20 eV on average, or 0.05% (RPBE by 0.26 eV and PBEsol by 0.27 eV), and by 0.7 at most. In a change of those from one species or surface to another it missed by 0.29 eV, or 23% of the changes' mean size. That met our own marks. It had no case like this one, with such a species on this sort of substrate, so these values' errors may be larger. The scale of Mg is set in a metallic crystal, and carries over to other materials less well. On such scales r²SCAN's binding energies of gases were off from measurements by -0.1 to +0.1 eV for Sn, -1.2 to -0.3 eV for Ti, -1.1 to -0.3 eV for Cr, +0.3 to +0.4 eV for Fe and +0.2 to +0.9 eV for Co (at most 0.3%), and no other element was tested. A distance between such a line and another element's has that error too, and shifts between like compounds should be surer. On the molecules by which we chose the PAW files, r²SCAN's shifts differed on average from those of all-electron PySCF, whose whole core relaxes, by 0.29 eV for Mg (12%; 4 molecules; 0.07 eV in the final-state part alone), 0.05 eV for C (1%; 10 molecules; 0.03 eV in the final-state part alone) and 0.09 eV for Cu (16%; 3 molecules; 0.10 eV in the final-state part alone). In tests on Al, Cu or Ru, a line moved by 0.02 eV on average and 0.07 at most with the holes twice as far apart, at the same coverage (6 holes, in PBEsol); by 0.01 eV on average and 0.02 at most with a finer k-mesh (6 holes, in PBEsol); by 0.04 eV on average and 0.14 at most with a cutoff of 600 eV and exact projectors (6 holes, in r²SCAN). At the top of a tall species the holes' distance moved one by 0.11 eV. No thicker slab of a metal was tested. No shift of a surface species from a free molecule was checked against measurements, and such a one also has the error of the face's vacuum level. The lines are for this coverage, and include the field of the species in the other cells. In three PBEsol tests outside metals, a quarter of the coverage moved a line by 0.14 to 0.37 eV, or 14 to 27% of the species' change to the vacuum level. A line also depends on its structure: bonds 0.02 Å shorter moved one molecule's Hf 4f by 0.22 eV.", "substrate": {"about": "Its own lines are of a hole in a supercell of 64 atoms of the bulk crystal, at the slab's calculated lattice. The scales' crystals have lattices of their own, so even a pure metal's line can differ a little from the one that sets its scale.", "binding_energy_eV": {"Cu 2p3/2": {"r²SCAN": 932.8, "RPBE": 932.81, "PBEsol": 932.81}}, "clean_face's_work_function_eV": {"r²SCAN": 4.85, "RPBE": 4.61, "PBEsol": 4.92}, "work_function_with_the_species_in_r²SCAN_eV": 4.33}, "lines": [{"line": "Mg 2p3/2", "atom": "Mg1", "which_is": "Mg in C5H5Mg, bonded to 5 C, and to 3 Cu of the surface", "atoms_like_it_with_itself": 1, "bond_lengths_ang": {"C": [2.33, 2.33, 2.34, 2.34, 2.34], "surface Cu": [2.61, 2.65, 2.69]}, "height_over_the_clean_face's_outermost_heavy_atom_ang": 2.2, "binding_energy_eV": {"r²SCAN": 49.93, "RPBE": 49.92, "PBEsol": 49.83}, "shifts": [{"from": "free MgCp2's Mg bonded to 10 C", "eV": {"r²SCAN": -1.88, "RPBE": -1.99, "PBEsol": -1.75}, "initial-state_part_in_r²SCAN_eV": 0.7, "final-state_part_in_r²SCAN_eV": -2.58}], "in_r²SCAN": {"bader_charge_without_and_with_the_hole_e": [1.53, 1.23], "species'_gain_of_bader_electrons_with_the_hole": 1.24, "correction_for_the_hole's_images_already_included_eV": -0.04}}, {"line": "C 1s", "atom": "C2", "which_is": "C in C5H5, bonded to H and 2 C, and to Cu of the surface", "atoms_like_it_with_itself": 4, "bond_lengths_ang": {"H": [1.08], "C": [1.42, 1.44], "surface Cu": [2.18]}, "height_over_the_clean_face's_outermost_heavy_atom_ang": 2.2, "binding_energy_eV": {"r²SCAN": 284.07, "RPBE": 284.09, "PBEsol": 284.15}, "shifts": [{"from": "free MgCp2's C bonded to H, 2 C and Mg", "eV": {"r²SCAN": -1.05, "RPBE": -1.19, "PBEsol": -1.01}, "initial-state_part_in_r²SCAN_eV": 1.62, "final-state_part_in_r²SCAN_eV": -2.67}], "in_r²SCAN": {"bader_charge_without_and_with_the_hole_e": [-0.11, -1.27], "species'_gain_of_bader_electrons_with_the_hole": 0.68, "range_of_the_like_atoms'_initial-state_shifts_from_this_one_eV": [-0.02, 0.15], "correction_for_the_hole's_images_already_included_eV": -0.01}}, {"line": "C 1s", "atom": "C3", "which_is": "C in C5H5Mg, bonded to H, 2 C and Mg", "atoms_like_it_with_itself": 5, "bond_lengths_ang": {"H": [1.08], "C": [1.42, 1.42], "Mg": [2.34]}, "height_over_the_clean_face's_outermost_heavy_atom_ang": 4.2, "doubt": "The hole draws much of an electron from the slab, although it lies over 4 Å above the surface. That state may be weak in a spectrum, whose main line would then lie higher.", "binding_energy_eV": {"r²SCAN": 284.55, "RPBE": 284.55, "PBEsol": 284.57}, "shifts": [{"from": "free MgCp2's C bonded to H, 2 C and Mg", "eV": {"r²SCAN": -0.57, "RPBE": -0.74, "PBEsol": -0.59}, "initial-state_part_in_r²SCAN_eV": 0.92, "final-state_part_in_r²SCAN_eV": -1.49}], "in_r²SCAN": {"bader_charge_without_and_with_the_hole_e": [-0.2, -1.29], "species'_gain_of_bader_electrons_with_the_hole": 0.6, "correction_for_the_hole's_images_already_included_eV": -0.19}}, {"line": "C 1s", "atom": "C4", "which_is": "C in C5H5, bonded to H and 2 C", "atoms_like_it_with_itself": 1, "bond_lengths_ang": {"H": [1.08], "C": [1.42, 1.43]}, "height_over_the_clean_face's_outermost_heavy_atom_ang": 2.2, "binding_energy_eV": {"r²SCAN": 284.22, "RPBE": 284.22, "PBEsol": 284.28}, "shifts": [{"from": "free MgCp2's C bonded to H, 2 C and Mg", "eV": {"r²SCAN": -0.9, "RPBE": -1.07, "PBEsol": -0.88}, "initial-state_part_in_r²SCAN_eV": 1.88, "final-state_part_in_r²SCAN_eV": -2.78}], "in_r²SCAN": {"bader_charge_without_and_with_the_hole_e": [-0.17, -1.23], "species'_gain_of_bader_electrons_with_the_hole": 0.67, "correction_for_the_hole's_images_already_included_eV": -0.01}}, {"line": "Cu 2p3/2", "atom": "Cu5", "which_is": "surface Cu bonded to 9 Cu, and to 2 C of the species", "atoms_like_it_with_itself": 1, "bond_lengths_ang": {"Cu": "2.50 to 2.62", "species C": [2.3, 2.31]}, "height_over_the_clean_face's_outermost_heavy_atom_ang": 0.1, "binding_energy_eV": {"r²SCAN": 932.76, "RPBE": 932.75, "PBEsol": 932.75}, "shifts": [{"from": "the substrate's own line", "eV": {"r²SCAN": -0.05, "RPBE": -0.06, "PBEsol": -0.06}, "initial-state_part_in_r²SCAN_eV": -0.12, "final-state_part_in_r²SCAN_eV": 0.07}], "in_r²SCAN": {"bader_charge_without_and_with_the_hole_e": [0.12, 0.61], "correction_for_the_hole's_images_already_included_eV": 0.0}}, {"line": "Cu 2p3/2", "atom": "Cu6", "which_is": "surface Cu bonded to 9 Cu, and to C of the species", "atoms_like_it_with_itself": 2, "bond_lengths_ang": {"Cu": "2.50 to 2.63", "species C": [2.18]}, "height_over_the_clean_face's_outermost_heavy_atom_ang": 0.1, "binding_energy_eV": {"r²SCAN": 932.75, "RPBE": 932.75, "PBEsol": 932.75}, "shifts": [{"from": "the substrate's own line", "eV": {"r²SCAN": -0.05, "RPBE": -0.06, "PBEsol": -0.06}, "initial-state_part_in_r²SCAN_eV": -0.11, "final-state_part_in_r²SCAN_eV": 0.06}], "in_r²SCAN": {"bader_charge_without_and_with_the_hole_e": [0.12, 0.61], "correction_for_the_hole's_images_already_included_eV": 0.0}}, {"line": "Cu 2p3/2", "atom": "Cu7", "which_is": "surface Cu bonded to 9 Cu, and to Mg of the species", "atoms_like_it_with_itself": 3, "bond_lengths_ang": {"Cu": "2.48 to 2.53", "species Mg": [2.65]}, "height_over_the_clean_face's_outermost_heavy_atom_ang": 0.0, "binding_energy_eV": {"r²SCAN": 932.75, "RPBE": 932.76, "PBEsol": 932.76}, "shifts": [{"from": "the substrate's own line", "eV": {"r²SCAN": -0.06, "RPBE": -0.05, "PBEsol": -0.05}, "initial-state_part_in_r²SCAN_eV": -0.06, "final-state_part_in_r²SCAN_eV": 0.0}], "in_r²SCAN": {"bader_charge_without_and_with_the_hole_e": [-0.27, 0.21], "range_of_the_like_atoms'_initial-state_shifts_from_this_one_eV": [-0.03, 0.03], "correction_for_the_hole's_images_already_included_eV": 0.0}}], "agreement_of_the_functionals": {"shifts_whose_sign_they_agree_on": 4, "shifts_whose_sign_they_disagree_on": 0, "other_shifts_within_0.1_eV_of_zero_in_one_or_more": 3, "their_mean_span": "0.12 eV, or 18% of the shifts' mean size"}, "clean_face's_top_atoms'_binding_energies_in_r²SCAN_eV": ["Cu bonded to 9 Cu, 0.0 Å deep: 932.48", "Cu bonded to 12 Cu, 2.0 Å deep: 932.77"], "structure": {"about": "In Å, with z along the outward normal. The atoms with lines are numbered, and the rest of the species and the slab's nearest atoms follow.", "cell_ang": [[10.07, 0.0, 0.0], [-5.035, 8.721, 0.0], [0.0, 0.0, 21.0]], "atoms": ["Mg1 0.00 0.00 0.00", "C2 4.28 3.75 0.03", "C3 -0.35 1.14 2.01", "C4 4.10 2.34 0.02", "Cu5 6.46 3.65 -2.09", "Cu6 3.84 3.65 -2.11", "Cu7 0.12 1.44 -2.21", "C 5.69 4.01 0.05", "C 6.37 2.76 0.04", "C 5.38 1.72 0.01", "H 3.51 4.47 0.28", "H 6.14 4.97 0.26", "H 7.42 2.61 0.24", "H 5.57 0.68 0.27", "H 3.16 1.83 0.17", "C 0.85 -0.81 2.02", "C 0.96 0.60 2.04", "C -1.27 0.07 1.96", "C -0.53 -1.14 1.97", "H 1.67 -1.51 2.06", "H 1.88 1.17 2.12", "H -0.60 2.20 2.03", "H -2.35 0.15 1.94", "H -0.94 -2.14 1.95", "Cu 5.16 1.38 -2.12", "Cu 2.60 1.43 -2.18", "Cu -2.35 1.42 -2.19", "Cu -1.13 2.16 -4.24", "Cu 1.40 2.17 -4.24", "Cu 1.35 3.63 -2.21", "Cu 2.62 5.83 -2.21", "Cu 8.96 3.63 -2.22", "Cu 7.69 5.83 -2.22", "Cu 2.66 4.34 -4.21", "Cu 1.37 -0.73 -2.20", "Cu 7.66 4.34 -4.21", "Cu 0.13 -0.01 -4.27", "Cu -1.14 -0.74 -2.23", "Cu 3.92 2.18 -4.18", "Cu 5.16 4.33 -4.17", "Cu 6.41 2.18 -4.17", "Cu 5.15 5.85 -2.19", "Cu 1.39 7.96 -2.22", "Cu 8.91 7.96 -2.21", "Cu 7.68 8.72 -4.23", "Cu -2.39 -0.01 -4.24", "Cu 0.13 4.35 -4.25", "Cu 3.91 6.52 -4.24"]}, "run_times": ["the ground state of a slab in VASP, in PBEsol and then RPBE and then r²SCAN (85 atoms): 1,842 s on 16 vCPUs (AMD EPYC).", "a core hole of a slab in VASP, in PBEsol and then RPBE and then r²SCAN, 7 runs (85 atoms): 1,268 to 2,666 s each on 16 vCPUs (AMD EPYC, Intel Xeon)."]}